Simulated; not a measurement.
{"formula": "CsZnScSe3", "space_group": "Cmcm", "property": "band gap", "method": {"name": "HSE06, without phonons or spin–orbit coupling, but for the values that name the coupling", "program": "dft", "known_error": "In our tests on 150 semiconductors to which it gave 1 to 4 eV, HSE06 missed the measured gap by 0.3 eV on average, and was up to about 1 eV too narrow in ionic ones."}, "notes": ["In our tests on 16 gaps under 4 eV, HSE06 with the coupling was 0.2 eV narrower than measured on average, and it can be 1 eV narrower in an ionic crystal.", "Coordinates of k are in the reciprocal axes of the conventional cell."], "structure": {"cell": {"a": 3.979, "b": 15.824, "c": 10.48}, "sites": [["Cs", "4c", 0, 0.2564, 0.25], ["Zn", "4c", 0, 0.5391, 0.25], ["Sc", "4a", 0, 0, 0], ["Se", "4c", 0, 0.9452, 0.25], ["Se", "8f", 0, 0.3859, 0.5497]], "relaxed_in": "r²SCAN+rVV10", "starting_structure": "a calculated one, made by putting other elements into a structure from the Materials Project or the Crystallography Open Database and relaxing it with the learned potential PET-OMat"}, "values": {"band_gap_eV": 2.59, "gap_type": "indirect", "valence_top_at": "Γ", "conduction_bottom_at": "zone-boundary point k = (0, 1, 0)", "least_direct_gap_eV": 2.66, "least_direct_gap_at": "Γ", "band_gap_with_spin_orbit_eV": 2.5}, "ground_state": {"method": "r²SCAN+rVV10", "program": "dft", "energy_above_hull_meV_per_atom": 0, "band_gap_eV": 1.98, "magnetic_order": "none"}, "notes_on_the_results": {"notes": ["The gap with spin–orbit coupling is HSE06's, less the 0.09 eV that the coupling takes from the gap in r²SCAN on this structure."]}, "run_times": {"this_property": ["HSE06 single point with band energies (12 atoms, 48 k-points, bands at 3 k-points): 74 s on 16 vCPUs (Intel Xeon).", "r²SCAN single point, 2 runs (12 atoms): 10 s (48 k-points) and 19 s (120 k-points) on 4 vCPUs (AMD EPYC).", "r²SCAN single point with band energies (12 atoms, 48 k-points, bands at 66 k-points): 10 s on 16 vCPUs (AMD EPYC).", "r²SCAN single point with band energies (12 atoms, 48 k-points, bands at 30 k-points): 20 s on 4 vCPUs (AMD EPYC).", "r²SCAN+SOC single point with band energies (12 atoms, 48 k-points, with a search for the band edges over many further k-points): 18 s on 16 vCPUs (AMD EPYC).", "Together these used 30 vCPU-minutes.", "Of these, the runs added for a study of the band edges with spin–orbit coupling (methods run: r²SCAN, r²SCAN+SOC) used 11 vCPU-minutes.", "A calculation may also rest on runs that weren't added for it."]}}